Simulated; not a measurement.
{"formula": "WNiP2", "space_group": "P6_3/mmc", "property": "electric field gradients and quadrupole couplings", "method": {"name": "r²SCAN", "program": "our DFT code", "known_error": "In our tests on 74 crystals, 83 quadrupole couplings of various elements lay typically 10% from the measured ones, and within 25% four times in five, though small ones can be far off."}, "notes": ["The gradients are for atoms at rest. Vzz is the tensor's principal value of largest size. A coupling is the size of eQVzz/h, for the isotope's tabulated quadrupole moment Q (Stone, IAEA, INDC(NDS)-0833, 2021).", "Spin–orbit coupling is left out, which can move the gradients at and beside W. In our tests it moved some heavy elements' by next to nothing, and Bi's in Bi₂Se₃ by over half.", "The gradient at Ni is less sure than the known error says. In our repeats of gradients over 0.3 × 10²¹ V/m² that passed our other checks, our DFT code's and VASP's sizes differed by over a quarter at 17 of 48 sites of Ni and 12 of 44 of Ir, against 4% of all others.", "We haven't compared a gradient at W with measurement, so the known error doesn't cover it."], "caution": "Some of these results are doubtful; see the notes after them.", "values": {"sites": {"W": {"Vzz_1e21_V_per_m2": -9.42, "asymmetry": 0.0}, "Ni": {"Vzz_1e21_V_per_m2": -2.15, "asymmetry": 0.0, "Vzz_axis": "along c", "isotope": "61Ni", "quadrupole_coupling_size_MHz": 8.41, "highest_NQR_line_MHz": 4.21}, "P": {"Vzz_1e21_V_per_m2": 1.4, "asymmetry": 0.0}}}, "structure": {"cell": {"a": 3.334, "c": 11.163}, "sites": [["W", "2b", 0, 0, 0.25], ["Ni", "2a", 0, 0, 0], ["P", "4f", "1/3", "2/3", 0.1129]], "relaxed_in": "r²SCAN", "starting_structure": "a calculated one from the Materials Project"}, "ground_state": {"method": "r²SCAN", "program": "our DFT code", "energy_above_hull_meV_per_atom": 0, "magnetic_order": "none"}, "notes_on_the_results": {"notes": ["By Löwdin's projections, Ni's d orbitals hold 8.84 electrons, and dxy + dx²−y² − (dxz + dyz)/2 − dz² is +0.01, with z along the axis of Vzz. These counts move charge from anions to cations, so they compare only between sites with like neighbours, and to about 0.03 electron. A positive imbalance makes Vzz more positive, but uneven p orbitals, which aren't counted, often outweigh it.", "At W and P, a coarser mesh of k-points may change the gradient by up to a quarter, or by 0.04 × 10²¹ V/m² where it is small.", "The remaining notes are on the crystal's structure and ground state.", "Learned potentials relaxed some other structures of this formula and put them higher, and DFT didn't calculate them, so one may still be lower."]}, "run_times": {"this_property": ["Our DFT code, r²SCAN single point with electric field gradients (8 atoms, 4,608 k-points): 7 s on 16 vCPUs (AMD EPYC).", "Our DFT code, r²SCAN single point with electric field gradients (8 atoms, 2,166 k-points): 11 s on 4 vCPUs (AMD EPYC).", "Our DFT code, r²SCAN single point (8 atoms, 1,125 k-points): 13 s on 4 vCPUs (AMD EPYC).", "Together these used 3.5 vCPU-minutes."]}}